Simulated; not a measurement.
{"formula": "In6IBr5", "space_group": "C2/m", "property": "band gap", "method": {"name": "HSE06, without phonons or spin–orbit coupling, but for the values that name the coupling", "program": "dft", "known_error": "In our tests on 31 oxides and halides of Zn, Cd, Ga, In, Ge, Sn or Sb, HSE06's gap was nearly always narrower than the measured one, by 0.55 eV on average."}, "notes": ["The change that spin–orbit coupling makes to the gap is from HSE06 made self-consistent with it."], "caution": "The crystal's structure or ground state is in some doubt; see the notes after the results.", "structure": {"cell": {"a": 7.282, "b": 15.472, "c": 8.022, "beta": 115.71}, "sites": [["In", "4i", 0.3015, 0, 0.7777], ["In", "8j", 0.2195, 0.3277, 0.7214], ["I", "2a", 0, 0, 0], ["Br", "2d", 0, 0.5, 0.5], ["Br", "4g", 0, 0.3072, 0], ["Br", "4h", 0, 0.1321, 0.5]], "relaxed_in": "r²SCAN+rVV10", "starting_structure": "a calculated one from the Alexandria database"}, "values": {"band_gap_eV": 1.14, "gap_type": "direct", "valence_top_at": "Γ", "conduction_bottom_at": "Γ", "least_direct_gap_eV": 1.14, "band_gap_with_spin_orbit_eV": 1.12, "least_direct_gap_with_spin_orbit_eV": 1.12}, "ground_state": {"method": "r²SCAN+rVV10", "program": "dft", "energy_above_hull_meV_per_atom": 63, "band_gap_eV": 0.85, "band_gap_with_spin_orbit_eV": 0.82, "magnetic_order": "none"}, "notes_on_the_results": {"notes": ["The remaining notes are on the crystal's structure and ground state.", "The crystal's relaxation moved far from the starting structure."]}, "run_times": {"this_property": ["HSE06 single point (12 atoms, 48 k-points): 11 s on 32 vCPUs (AMD EPYC).", "HSE06 single point (12 atoms, 12 k-points): 18 s on 16 vCPUs (Intel Xeon).", "HSE06+SOC single point (12 atoms, 12 k-points): 67 s on 16 vCPUs (Intel Xeon).", "Together these used 29 vCPU-minutes."]}}